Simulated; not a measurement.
{"formula": "Pd2Pt3Zn2", "space_group": "C2/m", "property": "Bader charges", "method": {"name": "r²SCAN, with Bader's analysis of the density", "program": "our DFT code", "known_error": "In our tests on over 100 crystals, our DFT code's and VASP's mean charges of an element differed by 0.01 e in the median, and by about 0.3 e at most, in perchlorates, where our DFT code's match a calculation with all the electrons."}, "notes": ["Sites are numbered by element in the order of the structure's list, and are given only where an element's atoms differ by 0.05 e or more.", "A Bader charge is not an oxidation state: in a salt it's usually smaller, and in an alloy it also counts how the atoms share the space.", "Our own script averages the atoms' charges, and gives any maximum of the density on a bond between two like atoms of a non-metal or metalloid to those atoms.", "Electrons between the atoms, as in an electride, count as an atom's unless the density has a maximum there.", "The values leave out spin–orbit coupling."], "values": {"mean_charges_e": {"Pd": -0.15, "Pt": -0.3, "Zn": 0.6}, "charges_of_unlike_sites_e": {"Pt1": -0.22, "Pt2": -0.34}, "mean_basin_volumes_Å3": {"Pd": 15.0, "Pt": 16.8, "Zn": 10.7}}, "structure": {"cell": {"a": 8.76, "b": 3.904, "c": 6.001, "beta": 96.46}, "sites": [["Pd", "4i", 0.4199, 0, 0.296], ["Pt", "2a", 0, 0, 0], ["Pt", "4i", 0.2888, 0, 0.8431], ["Zn", "4i", 0.1387, 0, 0.4218]], "relaxed_in": "r²SCAN", "starting_structure": "a calculated one from the Alexandria database"}, "ground_state": {"method": "r²SCAN", "program": "our DFT code", "energy_above_hull_meV_per_atom": 49, "magnetic_order": "none"}, "run_times": {"this_property": ["Our DFT code, r²SCAN single point with Bader charges (7 atoms, 972 k-points): 15 s on 16 vCPUs (AMD EPYC)."]}}